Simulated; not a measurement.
{"formula": "C9H14ClNO6", "space_group": "C2/c", "property": "electric field gradients and quadrupole couplings", "method": {"name": "r²SCAN+rVV10", "program": "dft", "known_error": "In our tests on 74 crystals, 83 quadrupole couplings of various elements lay typically 10% from the measured ones, and within 25% four times in five, though small ones can be far off."}, "notes": ["The gradients are for atoms at rest. Vzz is the tensor's principal value of largest size. A coupling is the size of eQVzz/h, for the isotope's tabulated quadrupole moment Q (Stone, IAEA, INDC(NDS)-0833, 2021). A site's number counts its element's sites in the structure's order.", "Our tests had no ²H, and no ¹⁴N in a molecule. Where water or a CH₃, NH₃ or NH₄ group turns, a measured coupling is an average, and can be far smaller.", "The remaining notes are on the crystal's structure and ground state.", "In a crystal of molecules, the gap in r²SCAN+rVV10 was typically 35 to 45% narrower than by G₀W₀ in our tests."], "caution": "Some of these results are doubtful; see the notes after them.", "structure": {"cell": {"a": 8.297, "b": 10.429, "c": 13.087, "beta": 102.56}, "sites": [["C", "4e", 0, 0.0115, 0.25], ["C", "8f", 0.0789, 0.0527, 0.6818], ["C", "8f", 0.0823, 0.1865, 0.6844], ["C", "8f", 0.1564, 0.0277, 0.1114], ["C", "8f", 0.1707, 0.2717, 0.6243], ["H", "4e", 0, 0.1154, 0.25], ["H", "4e", 0, 0.6555, 0.25], ["H", "8f", 0.1096, 0.272, 0.5416], ["H", "8f", 0.0938, 0.4143, 0.1168], ["H", "8f", 0.1716, 0.2951, 0.0757], ["H", "8f", 0.1733, 0.3692, 0.6542], ["H", "8f", 0.204, 0.264, 0.3696], ["H", "8f", 0.2544, 0.0299, -0.008], ["O", "8f", 0.1438, 0.3849, 0.0595], ["O", "8f", 0.178, 0.1426, 0.129], ["O", "8f", 0.1915, 0.0318, 0.5312], ["N", "4e", 0, 0.7555, 0.25], ["Cl", "4e", 0, 0.4532, 0.25]], "relaxed_in": "r²SCAN+rVV10", "starting_structure": "a measured one from the Crystallography Open Database"}, "values": {"sites": {"C1": {"Vzz_1e21_V_per_m2": 4.77, "asymmetry": 0.13}, "C2": {"Vzz_1e21_V_per_m2": 1.86, "asymmetry": 0.47}, "C3": {"Vzz_1e21_V_per_m2": -3.6, "asymmetry": 0.99}, "C4": {"Vzz_1e21_V_per_m2": 3.54, "asymmetry": 0.61}, "C5": {"Vzz_1e21_V_per_m2": 1.6, "asymmetry": 0.24}, "H1": {"Vzz_1e21_V_per_m2": 2.75, "asymmetry": 0.02, "isotope": "2H", "quadrupole_coupling_size_MHz": 0.19, "highest_NQR_line_MHz": 0.143}, "H2": {"Vzz_1e21_V_per_m2": 2.42, "asymmetry": 0.21, "isotope": "2H", "quadrupole_coupling_size_MHz": 0.167, "highest_NQR_line_MHz": 0.134}, "H3": {"Vzz_1e21_V_per_m2": 2.78, "asymmetry": 0.05, "isotope": "2H", "quadrupole_coupling_size_MHz": 0.192, "highest_NQR_line_MHz": 0.147}, "H4": {"Vzz_1e21_V_per_m2": 3.51, "asymmetry": 0.13, "isotope": "2H", "quadrupole_coupling_size_MHz": 0.242, "highest_NQR_line_MHz": 0.19}, "H5": {"Vzz_1e21_V_per_m2": 3.54, "asymmetry": 0.12, "isotope": "2H", "quadrupole_coupling_size_MHz": 0.244, "highest_NQR_line_MHz": 0.191}, "H6": {"Vzz_1e21_V_per_m2": 2.77, "asymmetry": 0.07, "isotope": "2H", "quadrupole_coupling_size_MHz": 0.191, "highest_NQR_line_MHz": 0.147}, "H7": {"Vzz_1e21_V_per_m2": 2.74, "asymmetry": 0.04, "isotope": "2H", "quadrupole_coupling_size_MHz": 0.19, "highest_NQR_line_MHz": 0.144}, "H8": {"Vzz_1e21_V_per_m2": 1.77, "asymmetry": 0.2, "isotope": "2H", "quadrupole_coupling_size_MHz": 0.122, "highest_NQR_line_MHz": 0.098}, "O1": {"Vzz_1e21_V_per_m2": -13.9, "asymmetry": 0.7, "isotope": "17O", "quadrupole_coupling_size_MHz": 8.58, "highest_NQR_line_MHz": 2.39}, "O2": {"Vzz_1e21_V_per_m2": -14.1, "asymmetry": 0.29, "isotope": "17O", "quadrupole_coupling_size_MHz": 8.7, "highest_NQR_line_MHz": 2.57}, "O3": {"Vzz_1e21_V_per_m2": 12.1, "asymmetry": 0.18, "isotope": "17O", "quadrupole_coupling_size_MHz": 7.5, "highest_NQR_line_MHz": 2.24}, "N": {"Vzz_1e21_V_per_m2": 2.48, "asymmetry": 0.36, "isotope": "14N", "quadrupole_coupling_size_MHz": 1.23, "highest_NQR_line_MHz": 1.03}, "Cl": {"Vzz_1e21_V_per_m2": -3.71, "asymmetry": 0.68, "Vzz_axis": "at 87° to the line to its nearest atom, an H", "isotope": "35Cl", "quadrupole_coupling_size_MHz": 7.33, "highest_NQR_line_MHz": 3.93}}}, "ground_state": {"method": "r²SCAN+rVV10", "program": "dft", "energy_above_hull_meV_per_atom": 127, "magnetic_order": "none"}, "notes_on_the_results": {"notes": ["By Löwdin's projections, Cl's p orbital along the axis of Vzz holds 1.94 electrons, and the two across it 1.86 each on average. These counts move charge from anions to cations, so they compare only between sites with like neighbours, and to about 0.03 electron. In our tests an imbalance of under 0.2 electron followed the gradient poorly.", "Where the asymmetry is near 1, Vzz's sign and axis say little.", "The remaining notes are on the crystal's structure and ground state.", "Its volume ends 9% smaller than in the measured structure from which it began. The calculation leaves out thermal and zero-point expansion."]}, "run_times": {"this_property": ["r²SCAN+rVV10 single point with electric field gradients (62 atoms, 72 k-points): 18 s on 16 vCPUs (AMD EPYC).", "r²SCAN+rVV10 single point (62 atoms, 72 k-points): 27 s on 16 vCPUs (AMD EPYC).", "Together these used 12 vCPU-minutes."]}}